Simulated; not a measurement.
{"formula": "MgAl2O4", "space_group": "Fd-3m", "property": "a dopant's or impurity's charge states, levels and formation energy", "of": {"defect": "Mn on Mg's site"}, "series": ["Guests on Mg's site in MgAl2O4 (Fd-3m)", "Mn on Mg's site in different crystals"], "results": {"r²SCAN": {"method": {"name": "r²SCAN supercell at one k-point, searched from several starting structures in PBEsol, corrected for its size, and set against HSE06's band edges, with the energies of the states that are stable or nearly so from a larger supercell of 182 atoms", "program": "VASP 6.6.1 for the supercells and the alignment of the band edges, and our DFT code for the host's permittivities, gap in HSE06 and competing phases, with our own scripts for the search, the relaxations and the size correction", "known_error": "As it's run here, against 45 measured levels of 3d metals on a site (19 in Si or Ge), this method was 0.21 eV off on average, or 17% of the gap (101% at worst), and mostly too high, where guessing mid-gap is 24% off. Any that it didn't find in the gap (8) count as at its edge. That missed our pass mark, since it often mistook the change from one guest to another. As it's run here, 30 levels of 3d metals were 0.19 eV from measured ones on average, or 22% of their mean depth, and mostly too high. Any that it didn't find in the gap (1) count as at its edge. The tests of the method as it's run here weren't blind: the calculation, and our rules for which values count, were refined after results on those cases had been seen, though nothing was fitted to them. With earlier builds and no larger supercell, a blind test passed our mark on 28 levels of Ti to Cu, nearly all in tetrahedral semiconductors, whose depths were 0.18 eV from measured ones on average (21% of the mean depth), though both in gaps of over 3.5 eV were 0.8 eV too high. Formation energies were checked only for 8 interstitial 3d metals in Si, and were 0.43 eV (16%) from measured ones on average, and mostly too low.", "formation_energies": "They are VASP's, all lowered by 0.08 eV, which is our DFT code's difference from it on single points at a charge of 0, each with its own elements. That is because VASP's PAW files here are lighter. At a charge of +3 the shifted energy still lies about 0.28 eV above our DFT code's."}, "values": {"host_band_gap_in_HSE06_eV": 7.18, "stable_charges": [3, 2, 1, 0], "transition_levels": [{"charges": "+3/+2", "above_valence_band_eV": 0.9, "below_conduction_band_eV": 6.28}, {"charges": "+2/+1", "above_valence_band_eV": 1.41, "below_conduction_band_eV": 5.77}, {"charges": "+1/0", "above_valence_band_eV": 2.42, "below_conduction_band_eV": 4.76}], "formation_energy_with_fermi_level_at_valence_band_top_eV": {"+3": -4.69, "+2": -3.79, "+1": -2.38, "0": 0.05, "-1": 7.73}, "formation_energy_with_fermi_level_in_mid_gap_eV": 0.05, "growth_for_these_energies": {"favours_the_defect": "most", "chemical_potentials_from_elements_at_0_K_eV": {"Mn": 0.0, "Mg": -2.09}, "in_equilibrium_with": ["solid MnAl₂O₄ from the Materials Project"]}, "unpaired_electrons": {"+3": 2, "+2": 3, "+1": 4, "0": 5}}, "bader_charges": {"method": "Bader's partition of r²SCAN's density in our DFT code, on VASP's structures and spins, in units of e. They are usually much smaller than formal charges.", "by_the_cell's_charge": {"+3": {"guest": 2.02, "atom_that_it_replaces": 1.75, "nearest_neighbours": [{"element": "O", "count": 4, "mean_charge": -1.23, "in_the_perfect_crystal": -1.73}]}, "+2": {"guest": 1.92, "atom_that_it_replaces": 1.75, "nearest_neighbours": [{"element": "O", "count": 4, "mean_charge": -1.4, "in_the_perfect_crystal": -1.73}]}, "+1": {"guest": 1.77, "atom_that_it_replaces": 1.75, "nearest_neighbours": [{"element": "O", "count": 4, "mean_charge": -1.55, "in_the_perfect_crystal": -1.73}]}, "0": {"guest": 1.46, "atom_that_it_replaces": 1.75, "nearest_neighbours": [{"element": "O", "count": 4, "mean_charge": -1.67, "in_the_perfect_crystal": -1.73}]}}}, "second_code": {"method": "Our DFT code repeated the stable states in r²SCAN as single points on VASP's structures and spins, with its own PAW files and its own energies of the elements. It then searched each for a lower electronic state, with the spin free and the atoms held. The structures, the band edges, any change in a larger supercell and any hydrogen-like estimate are taken from the first calculation, so those aren't checked.", "levels_above_valence_band": {"(+3/+2)": {"VASP_eV": 0.9, "dft_eV": 1.0, "difference_as_percent_of_the_gap": 1.4}, "(+2/+1)": {"VASP_eV": 1.41, "dft_eV": 1.51, "difference_as_percent_of_the_gap": 1.3}, "(+1/0)": {"VASP_eV": 2.42, "dft_eV": 2.51, "difference_as_percent_of_the_gap": 1.2}}, "formation_energy_from_the_elements_in_mid_gap": {"VASP_eV": 2.22, "dft_eV": 2.14, "difference_as_percent": -3.7}, "search_by_charge": {"+3": "It found no state more than 0.05 eV lower.", "+2": "It found no state more than 0.05 eV lower.", "+1": "It found no state more than 0.05 eV lower.", "0": "It found no state more than 0.05 eV lower."}}}, "HSE06": {"method": {"name": "HSE06 supercell at one k-point, with the atoms relaxed from where r²SCAN left them after a search in PBEsol, and also from where the other hybrid did, and corrected for its size, with r²SCAN's changes of energy in a larger supercell of 182 atoms", "program": "Our DFT code, after the semilocal runs in VASP 6.6.1, with our own scripts for the search, the relaxations and the size correction", "known_error": "As it's run here, against 45 measured levels of 3d metals on a site (19 in Si or Ge), this method was 0.18 eV off on average, or 16% of the gap (101% at worst), where guessing mid-gap is 24% off. Any that it didn't find in the gap (7) count as at its edge. That missed our pass mark, since it often mistook the change from one guest to another. As it's run here, 30 levels of 3d metals were 0.18 eV from measured ones on average, or 21% of their mean depth. Any that it didn't find in the gap (5) count as at its edge. The tests of the method as it's run here weren't blind: the calculation, and our rules for which values count, were refined after results on those cases had been seen, though nothing was fitted to them."}, "values": {"host_band_gap_eV": 7.18, "stable_charges": [3, 2, 1, 0], "transition_levels": [{"charges": "+3/+2", "above_valence_band_eV": 0.39, "below_conduction_band_eV": 6.79}, {"charges": "+2/+1", "above_valence_band_eV": 0.92, "below_conduction_band_eV": 6.26}, {"charges": "+1/0", "above_valence_band_eV": 2.04, "below_conduction_band_eV": 5.14}], "capture_of_a_carrier": {"charge_before": 1, "captures": "electron", "zero_phonon_line_eV": 5.14, "relaxation_energy_eV": 1.5, "mean_phonon_energy_meV": 87, "huang_rhys_factor": 17.3, "classical_barrier_to_nonradiative_capture_eV": 2.2, "emission_peak_if_radiative_eV": 3.64, "emission_width_at_300_K_eV": 0.88}}}, "DD-RSH-CAM": {"method": {"name": "DD-RSH-CAM supercell at one k-point, with the atoms relaxed from where r²SCAN left them after a search in PBEsol, and corrected for its size, with r²SCAN's changes of energy in a larger supercell of 182 atoms", "program": "Our DFT code, after the semilocal runs in VASP 6.6.1, with our own scripts for the search, the relaxations and the size correction", "known_error": "As it's run here, against 42 measured levels of 3d metals on a site (19 in Si or Ge), this method was 0.23 eV off on average, or 19% of the gap (89% at worst), where guessing mid-gap is 24% off. Any that it didn't find in the gap (7) count as at its edge. That missed our pass mark, since it often mistook the change from one guest to another. It gave no value for 3 more. As it's run here, 27 levels of 3d metals were 0.44 eV from measured ones on average, or 51% of their mean depth. We count that as a miss. Any that it didn't find in the gap (7) count as at its edge. It gave no value for 3 more, which may be the harder ones. The tests of the method as it's run here weren't blind: the calculation, and our rules for which values count, were refined after results on those cases had been seen, though nothing was fitted to them."}, "values": {"host_band_gap_eV": 9.23, "stable_charges": null, "transition_levels": [{"charges": "+2/+1", "above_valence_band_eV": null, "below_conduction_band_eV": null}, {"charges": "+1/0", "above_valence_band_eV": null, "below_conduction_band_eV": null}]}}}, "formation_energy_from_the_elements_in_mid_gap": {"about": "The guest comes from its element at 0 K, and any atom that it replaces returns to its own, so no compound limits their chemical potentials. The Fermi level is in the middle of HSE06's gap, and each method has its own lowest charge there. The elements have r²SCAN's structures and magnetic orders in each method, but for weak moments and moves worth under 0.05 eV, and any change that r²SCAN found in a larger supercell is added in each. Unless it's noted otherwise, the r²SCAN and rev-vdW-DF2 values are VASP's, shifted by our DFT code's difference from it on single points in r²SCAN. The HSE06 value comes from the same code and supercells as its levels, with no dispersion forces. The rev-vdW-DF2 value comes from single points in VASP on r²SCAN's structures and spins, at each charge within 0.5 eV of the lowest in r²SCAN. HSE06's and rev-vdW-DF2's formation energies haven't been checked against measurements. HSE06's value rests on elemental Mn, and a hybrid is poorly suited to a magnetic metal.", "r²SCAN": {"program": "VASP, shifted towards our DFT code", "charge": 0, "energy_eV": 2.14}, "HSE06": {"program": "our DFT code", "charge": 0, "energy_eV": 1.36, "by_charge_with_fermi_level_at_valence_band_top_eV": {"+3": -1.99, "+2": -1.6, "+1": -0.68, "0": 1.36}}, "rev-vdW-DF2": {"program": "VASP, shifted towards our DFT code", "charge": 0, "energy_eV": 2.94}, "agreement": {"on_the_sign": "they agree", "spread_eV": 1.58, "spread_as_percent_of_the_mean_size": 74}}, "explaining_quantities": {"about": "These are for the first supercell, and the charges that came out stable, except those whose energy is only an estimate. Each functional relaxes from the last one's structure, and stops once it's predicted to gain under 8 meV more (16 in r²SCAN, after its first step), so distances may be a few hundredths of an Å off its own minimum, or still the last one's. One k-point can split bonds that should be equal, by as much as 6% for a soft centre in a narrow gap, and so a splitting of that size doesn't show a real distortion. A guest's move off its site may be false too. Orbitals are Kohn–Sham ones at the supercell's one k-point, which misses the band edges, and count from that functional's own valence-band top with no correction for the cell's charge, so they aren't transition levels. The nearest atoms needn't all be bonded.", "host_band_edges_on_r²SCAN's_structure_with_the_mean_potentials_aligned": {"r²SCAN": {"valence_band_top_eV": 0.0, "conduction_band_bottom_eV": 6.2}, "HSE06": {"valence_band_top_eV": -0.86, "conduction_band_bottom_eV": 6.32}}, "host_static_permittivity_in_r²SCAN_principal_values": [8.0, 8.0, 8.0], "r²SCAN": {"moments_and_shares": "within VASP's atomic spheres", "nearest_atoms_of_the_replaced_atom_Å": {"O": [1.94, 1.94, 1.94, 1.94]}, "by_charge": {"+3": {"nearest_atoms_Å": {"O": [1.72, 1.72, 1.72, 1.72]}, "guest_off_its_site_Å": 0.01, "largest_move_of_a_host_atom_Å": 0.23, "the_cell's_moment_μB": 2, "moment_on_the_guest_μB": 1.79, "highest_filled_orbital": {"eV": -0.05, "percent_on_the_guest": 4}, "lowest_empty_orbital": {"eV": 1.62, "percent_on_the_guest": 63}}, "+2": {"no_atom_moved_in_this_functional": true, "nearest_atoms_Å": {"O": [1.79, 1.8, 1.8, 1.81]}, "guest_off_its_site_Å": 0.01, "largest_move_of_a_host_atom_Å": 0.19, "the_cell's_moment_μB": 3, "moment_on_the_guest_μB": 2.8, "highest_filled_orbital": {"eV": 0.71, "percent_on_the_guest": 55}, "lowest_empty_orbital": {"eV": 1.56, "percent_on_the_guest": 62}}, "+1": {"no_atom_moved_in_this_functional": true, "nearest_atoms_Å": {"O": [1.88, 1.89, 1.89, 1.89]}, "guest_off_its_site_Å": 0.02, "largest_move_of_a_host_atom_Å": 0.11, "the_cell's_moment_μB": 4, "moment_on_the_guest_μB": 3.64, "highest_filled_orbital": {"eV": 1.1, "percent_on_the_guest": 60}, "lowest_empty_orbital": {"eV": 1.84, "percent_on_the_guest": 67}}, "0": {"nearest_atoms_Å": {"O": [2.0, 2.0, 2.0, 2.0]}, "guest_off_its_site_Å": 0.0, "largest_move_of_a_host_atom_Å": 0.06, "the_cell's_moment_μB": 5, "moment_on_the_guest_μB": 4.45, "highest_filled_orbital": {"eV": 2.09, "percent_on_the_guest": 75}, "lowest_empty_orbital": {"eV": 6.51, "percent_on_the_guest": 95}}}}, "HSE06": {"moments_and_shares": "Hirshfeld's and Voronoi's, in our DFT code", "nearest_atoms_of_the_replaced_atom_Å": {"O": [1.94, 1.94, 1.94, 1.94]}, "by_charge": {"+3": {"nearest_atoms_Å": {"O": [1.69, 1.69, 1.69, 1.69]}, "guest_off_its_site_Å": 0.01, "largest_move_of_a_host_atom_Å": 0.26, "the_cell's_moment_μB": 2, "moment_on_the_guest_μB": 1.77, "highest_filled_orbital": {"eV": -0.07, "percent_on_the_guest": 1}, "lowest_empty_orbital": {"eV": 3.14, "percent_on_the_guest": 54}}, "+2": {"nearest_atoms_Å": {"O": [1.77, 1.78, 1.78, 1.79]}, "guest_off_its_site_Å": 0.01, "largest_move_of_a_host_atom_Å": 0.2, "the_cell's_moment_μB": 3, "moment_on_the_guest_μB": 2.76, "highest_filled_orbital": {"eV": 0.36, "percent_on_the_guest": 32}, "lowest_empty_orbital": {"eV": 2.99, "percent_on_the_guest": 56}}, "+1": {"nearest_atoms_Å": {"O": [1.88, 1.89, 1.89, 1.89]}, "guest_off_its_site_Å": 0.02, "largest_move_of_a_host_atom_Å": 0.11, "the_cell's_moment_μB": 4, "moment_on_the_guest_μB": 3.63, "highest_filled_orbital": {"eV": 0.56, "percent_on_the_guest": 36}, "lowest_empty_orbital": {"eV": 3.22, "percent_on_the_guest": 63}}, "0": {"nearest_atoms_Å": {"O": [1.99, 1.99, 1.99, 1.99]}, "guest_off_its_site_Å": 0.0, "largest_move_of_a_host_atom_Å": 0.05, "the_cell's_moment_μB": 5, "moment_on_the_guest_μB": 4.5, "highest_filled_orbital": {"eV": 1.61, "percent_on_the_guest": 60}, "lowest_empty_orbital": {"eV": 7.87, "percent_on_the_guest": 4}}}}, "DD-RSH-CAM": {"moments_and_shares": "Hirshfeld's and Voronoi's, in our DFT code", "nearest_atoms_of_the_replaced_atom_Å": {"O": [1.95, 1.95, 1.95, 1.95]}, "by_charge": {"+5": {"is_settled": false, "nearest_atoms_Å": {"O": [1.69, 1.69, 1.7, 1.7]}, "guest_off_its_site_Å": 0.01, "largest_move_of_a_host_atom_Å": 0.26, "the_cell's_moment_μB": 4, "moment_on_the_guest_μB": 2.4, "highest_filled_orbital": {"eV": 0.05, "percent_on_the_guest": 0}, "lowest_empty_orbital": {"eV": 4.37, "percent_on_the_guest": 0}}, "+2": {"is_settled": false, "nearest_atoms_Å": {"O": [1.76, 1.77, 1.77, 1.88]}, "guest_off_its_site_Å": 0.02, "largest_move_of_a_host_atom_Å": 0.22, "the_cell's_moment_μB": 3, "moment_on_the_guest_μB": 3.12, "highest_filled_orbital": {"eV": -0.09, "percent_on_the_guest": 0}, "lowest_empty_orbital": {"eV": 4.83, "percent_on_the_guest": 52}}, "+1": {"is_settled": false, "nearest_atoms_Å": {"O": [1.88, 1.89, 1.89, 1.9]}, "guest_off_its_site_Å": 0.02, "largest_move_of_a_host_atom_Å": 0.11, "the_cell's_moment_μB": 4, "moment_on_the_guest_μB": 3.71, "highest_filled_orbital": {"eV": 0.08, "percent_on_the_guest": 10}, "lowest_empty_orbital": {"eV": 5.82, "percent_on_the_guest": 68}}, "0": {"is_settled": false, "nearest_atoms_Å": {"O": [2.0, 2.0, 2.0, 2.01]}, "guest_off_its_site_Å": 0.0, "largest_move_of_a_host_atom_Å": 0.06, "the_cell's_moment_μB": 5, "moment_on_the_guest_μB": 4.61, "highest_filled_orbital": {"eV": 0.85, "percent_on_the_guest": 39}, "lowest_empty_orbital": {"eV": 9.99, "percent_on_the_guest": 4}}}}}, "structure": {"host": {"relaxed_in": "r²SCAN", "relaxed_by": "our DFT code", "origin_choice": 2, "cell": {"a": 8.085}, "sites": [["Mg", "8a", 0.125, 0.125, 0.125], ["Al", "16d", 0.5, 0.5, 0.5], ["O", "32e", 0.2636, 0.2636, 0.2636]], "starting_structure": "a measured one from the Crystallography Open Database"}, "defect_in_r²SCAN": {"supercell_vectors_Å": [[-8.085, -4.042, 4.042], [-4.042, 4.042, 8.085], [-4.042, 8.085, -4.042]], "the_16_nearest_atoms_from_the_guest_by_charge_Å": {"+3": [["O", -0.99, 0.99, -0.99], ["O", 0.99, 1.0, 0.99], ["O", -0.98, -1.0, 1.0], ["O", 1.0, -1.0, -0.98], ["O", 0.9, 0.89, -3.14], ["O", -3.14, 0.89, 0.9], ["O", 3.15, -0.87, 0.88], ["O", 0.88, -0.87, 3.15], ["O", -3.14, -0.9, -0.89], ["O", -0.89, -0.9, -3.14], ["O", -0.9, 3.16, 0.89], ["O", 0.89, 3.16, -0.9], ["O", 3.16, 0.92, -0.92], ["Al", -0.99, 0.98, -3.12], ["Al", -3.12, 0.98, -0.99], ["O", -0.92, 0.92, 3.16]], "+2": [["O", -0.99, 1.12, -0.99], ["O", 0.99, -1.12, -1.0], ["O", -1.0, -1.12, 0.99], ["O", 0.99, 1.13, 0.99], ["O", 0.88, -0.87, 3.13], ["O", 3.13, -0.87, 0.88], ["O", -3.13, 0.89, 0.9], ["O", 0.9, 0.89, -3.13], ["O", -3.14, -0.89, -0.89], ["O", -0.89, -0.89, -3.14], ["Al", 3.08, 1.02, 0.98], ["Al", 0.98, 1.02, 3.08], ["Al", -0.99, 1.0, -3.09], ["Al", -3.09, 1.0, -0.99], ["Al", 3.09, -1.0, -1.0], ["Al", -1.0, -1.0, 3.09]], "+1": [["O", -1.13, 1.0, -1.13], ["O", -1.12, -1.03, 1.12], ["O", 1.13, 1.01, 1.13], ["O", 1.12, -1.03, -1.12], ["O", 0.89, 3.1, -0.89], ["O", -0.89, 3.1, 0.89], ["Al", -1.01, 3.04, -1.01], ["Al", 1.01, 3.04, 1.01], ["Al", -1.0, -3.06, 1.01], ["Al", 1.01, -3.06, -1.0], ["Al", -1.02, 0.97, -3.07], ["Al", -3.07, 0.97, -1.02], ["Al", 3.07, -1.0, -1.01], ["Al", -1.01, -1.0, 3.07], ["Al", 1.01, -1.01, -3.07], ["Al", -3.07, -1.01, 1.01]], "0": [["O", -1.15, 1.15, -1.15], ["O", -1.15, -1.15, 1.15], ["O", 1.15, -1.15, -1.15], ["O", 1.15, 1.15, 1.15], ["Al", -1.01, 1.02, -3.05], ["Al", -3.05, 1.02, -1.01], ["Al", -1.01, -3.05, 1.02], ["Al", 1.02, -3.05, -1.01], ["Al", -1.01, -1.02, 3.05], ["Al", -1.01, 3.05, -1.02], ["Al", 3.05, -1.02, -1.01], ["Al", 3.05, 1.01, 1.02], ["Al", 1.02, 1.01, 3.05], ["Al", -3.05, -1.02, 1.02], ["Al", 1.02, 3.05, 1.02], ["Al", 1.02, -1.02, -3.05]]}}}, "notes": {"on all the methods": ["Charges from +5 to −1 were calculated, in a supercell of 84 atoms whose images lie 9.9 Å apart. There, at one mean-value k-point, away from Γ, VASP relaxed 52 defect structures with PBEsol, and then, with r²SCAN, the best at each charge that the defect held. A relaxation stops, often at its first step in the second functional, once it is predicted to gain under 4 meV more in the first or 8 meV in the second (16 after its first step), and that gain is counted. One that runs out of steps may have up to 50 meV left. The size correction (after Kumagai and Oba) uses a static permittivity of 8.0. Of the structures in PBEsol, 16 began from random distortions, at charges of +3, +2, +1 and 0. Where PBEsol left other forms near the best there, the lowest few were relaxed in r²SCAN too. That stage found no clearly lower state that is counted.", "Only the nearest neighbours are listed, so longer bonds may be left out.", "Every value leaves out spin–orbit coupling, which in r²SCAN hardly changes the host's gap.", "The host was relaxed with its symmetry kept. On a coarser k-mesh that both codes took, VASP's gap with the supercell's PAW files differs from our DFT code's in HSE06 by −0.018 eV (−0.3%), and in DD-RSH-CAM by −0.079 eV (−0.9%). The conduction-band bottom is set by our DFT code's gap, so depths below it from VASP's cells would change by as much against VASP's own.", "DD-RSH-CAM's share of exact exchange comes from the electronic permittivity in r²SCAN, and wasn't made self-consistent. Fitted to the screening in the random-phase approximation on r²SCAN's bands, its inverse range is 1.50 Å⁻¹.", "The search can still miss a lower structure. In 91 settled defects of a random sample, twelve further random starting structures at each charge that they held lowered the least energy at some Fermi level by over 0.1 eV in 11, in r²SCAN's first supercell. The median of those falls was 0.4 eV (17% of the gap), and the largest 1.9 eV. Counting unstable charges too, 27 of 424 states fell by over 0.1 eV. This record's values include no such further random structures.", "To scale any error here, 0.1 eV is 1.4% of this crystal's gap in HSE06. The tests and other runs of ours that the methods' notes cite mostly used earlier builds of the programs."], "on r²SCAN": ["Aligned by the mean electrostatic potential, HSE06's valence-band top lies 0.86 eV below r²SCAN's, and its conduction-band bottom 0.11 eV above r²SCAN's, whose gap is 6.20 eV with the supercell's settings. Unless it is said below, a deep level stays put while those edges move, so its depth changes by that edge's shift.", "With r²SCAN, VASP also relaxed the states that are stable or nearly so in a larger supercell, of 182 atoms whose images lie 12.8 Å apart, and corrected them likewise. That changed their energies by +0.07 eV at +3, +0.01 eV at +2, −0.01 eV at +1 and 0.00 eV at 0. The results include those changes, while the structures and the relaxation that follows a capture are the first cell's. Any other charge takes the change of the nearest one that was repeated. Counting from the valence-band top, the first cell alone gave (+3/+2) at 0.96 eV; (+2/+1) at 1.43 eV; (+1/0) at 2.42 eV.", "At a charge of +3, with two unpaired electrons and 92% of the atoms' spin on one Mn, it has 4 O at 1.72 Å, where Mg had 4 O at 1.94 Å. At a charge of +2, with three unpaired electrons and 96% of the atoms' spin on one Mn, it has 4 O at 1.80 Å, where Mg had 4 O at 1.94 Å. At a charge of 0, with five unpaired electrons and 95% of the atoms' spin on one Mn, it has 4 O at 2.00 Å, where Mg had 4 O at 1.94 Å.", "Of that relaxation, 0.45 eV is the correction for the cell's size, mostly for the ions' polarisation beyond it. The motion and its forces are only those within the cell. By the forces that set off that motion, the phonons' mean energy is 85 meV, and so the Huang–Rhys factor is 17. That makes the band 0.83 eV wide at half its height in the cold, and 0.86 eV at 300 K. The two states' parabolas cross 1.9 eV up, which is the classical barrier to capture without light. Any error in HSE06's gap passes into these energies. Stiff modes rule the phonons' mean energy, so the Huang–Rhys factor is a lower bound. This isn't the light of a transition within Mn's own d or f shells, which wasn't calculated. In our tests of an earlier version of this method in GaN, emission peaks were 0.15 to 0.9 eV too low, or 4 to 26% of its gap.", "Where Mn has a partly filled d or f shell, its levels are less sure, since r²SCAN misplaces such a shell.", "With the Fermi level at the valence-band top, the formation energy is −2.94 eV at a charge of +5. By these runs that charge is never stable, and in a larger cell the defect may not keep it.", "O₂ is taken as no richer than at 1000 K and 1 bar, and all else is at 0 K. With the Fermi level less than 2.38 eV above the valence-band top its energy is below zero, so it would form until it had pushed the Fermi level back.", "The size correction reaches 2.2 eV in the first supercell, so the energy at a charge of +3 is less sure. HSE06 often makes so wide a gap too narrow, by a few tenths of an eV or, in the widest, by over 2 eV, so levels may lie further from one edge or both than is given, and one just inside the true gap may be missed. The edges' error also passes into the formation energies of charged states, and of those with a shallow or localised carrier.", "The chemical potentials rest on energies at 0 K in r²SCAN, by our DFT code, of the elements, the host and any competing phases, each relaxed within its symmetry and searched for lower magnetic states in small cells. Those phases were picked from lists of known and predicted crystals by earlier calculations and learned potentials' estimates, so one may have been missed. Unmeasured cells that seem to be only the host with a little of the guest weren't counted.", "The formation energy depends only on the difference between the two chemical potentials, and other pairs may give the same."], "on HSE06": ["Our DFT code then relaxed the perfect cell and eight of the defect's structures in HSE06, on the same lattice. The perfect cell's atoms hardly moved. The valence-band top and the gap of 7.18 eV are HSE06's by our DFT code for the crystal's own cell, whose atoms were relaxed likewise, but on a k-mesh and with its symmetry kept. That hardly changed the gap.", "At each structure's end our DFT code searched for a lower electronic state, with the net spin free. The atoms were held in that search, so it can miss a state that is lower only once they have moved. For the states that count it found none more than 0.03 eV lower.", "At a charge of +5 the defect was also relaxed from the structure and spin that it has in DD-RSH-CAM, which gave no clearly lower state that it holds tightly.", "With r²SCAN, VASP also relaxed the states that are stable or nearly so in a larger supercell, of 182 atoms whose images lie 12.8 Å apart, and corrected them likewise. That changed their energies by +0.07 eV at +3, +0.01 eV at +2, −0.01 eV at +1 and 0.00 eV at 0. HSE06 wasn't run in that cell, and its energies at those charges are given the same changes. Any other charge takes the change of the nearest one that was repeated.", "As the Fermi level rises through the gap, the defect's charge goes from +3 to +2, then +1, then 0. (+3/+2) lies 0.39 eV above the valence-band top and 6.79 eV below the conduction-band bottom. (+2/+1) lies 0.92 eV above the valence-band top and 6.26 eV below the conduction-band bottom. (+1/0) lies 2.04 eV above the valence-band top and 5.14 eV below the conduction-band bottom. No negative state was found to be stable in the gap.", "Counting from the valence-band top, the study from r²SCAN's energies, in the same gap, has (+3/+2) at 0.90 eV; (+2/+1) at 1.41 eV; (+1/0) at 2.42 eV.", "At a charge of +3, with two unpaired electrons and 87% of the atoms' spin on one Mn, it has 4 O at 1.69 Å, where Mg had 4 O at 1.94 Å. At a charge of +2, with three unpaired electrons and 91% of the atoms' spin on one Mn, it has 4 O at 1.78 Å, where Mg had 4 O at 1.94 Å. At a charge of 0, with five unpaired electrons and 90% of the atoms' spin on one Mn, it has 4 O at 1.99 Å, where Mg had 4 O at 1.94 Å.", "The defect's own relaxation in HSE06 gained 0.39 eV at +5, 0.05 eV at +3, 0.02 eV at +2, 0.00 eV at +1, 0.00 eV at 0 and 0.01 eV at −1.", "At a charge of +1 the defect can capture an electron from the conduction-band bottom, which frees 5.14 eV. The atoms then move, by 1.4 amu^½ Å in mass-weighted distance, and give 1.50 eV to phonons, so the emission peaks at 3.64 eV. Of that relaxation, 0.46 eV is the correction for the cell's size, mostly for the ions' polarisation beyond it. The motion and its forces are only those within the cell. By the forces that set off that motion, the phonons' mean energy is 87 meV, and so the Huang–Rhys factor is 17. That makes the band 0.85 eV wide at half its height in the cold, and 0.88 eV at 300 K. The two states' parabolas cross 2.2 eV up, which is the classical barrier to capture without light. Any error in HSE06's gap passes into these energies. Stiff modes rule the phonons' mean energy, so the Huang–Rhys factor is a lower bound. This isn't the light of a transition within Mn's own d or f shells, which wasn't calculated. This hybrid's light, as it's calculated here, wasn't checked against measurement.", "Where Mn has a partly filled d or f shell, its levels are less sure, since its starting structures and spins come from semilocal functionals, and a hybrid too can misplace such a shell.", "HSE06 often makes so wide a gap too narrow, by a few tenths of an eV or, in the widest, by over 2 eV, so levels may lie further from one edge or both than is given, and one just inside the true gap may be missed."], "on DD-RSH-CAM": ["Our DFT code then relaxed the perfect cell and seven of the defect's structures in DD-RSH-CAM, on the same lattice. The perfect cell's atoms moved by up to 0.01 Å, which gained 0.05 eV, and the defect's structures were given the same moves beforehand. The valence-band top and the gap of 9.24 eV are DD-RSH-CAM's by our DFT code for the crystal's own cell, whose atoms were relaxed likewise, but on a k-mesh and with its symmetry kept. That narrowed the gap by 0.02 eV. DD-RSH-CAM's share of exact exchange falls from 100% at short range to 34% at long range, which is the inverse of the crystal's electronic permittivity, and is half way between at 0.3 Å.", "At a charge of +5 the last holes include some on the host's atoms, up to 6.1 Å from the guest. Their level of 0.72 eV is hardly deeper, if at all, than that of a hole in the perfect crystal, which we estimate at 1.49 eV. So that charge isn't counted. Whether a charge more positive than +2 is stable isn't known.", "At each structure's end our DFT code searched for a lower electronic state, with the net spin free. The atoms were held in that search, so it can miss a state that is lower only once they have moved. For the states that count it found none more than 0.03 eV lower.", "With r²SCAN, VASP also relaxed the states that are stable or nearly so in a larger supercell, of 182 atoms whose images lie 12.8 Å apart, and corrected them likewise. That changed their energies by +0.07 eV at +3, +0.01 eV at +2, −0.01 eV at +1 and 0.00 eV at 0. DD-RSH-CAM wasn't run in that cell, and its energies at those charges are given the same changes. Any other charge takes the change of the nearest one that was repeated.", "As the Fermi level rises through the gap, the defect's charge seems to go from +5 to +2, then +1, then 0. (+5/+2) isn't settled: at a charge of +4, a further electron may well be held like the one before it, but this method can't show by how much. Whatever that state's energy, the charges +5 and +3 cross 0.75 eV above the valence-band top and 8.48 eV below the conduction-band bottom. The charge of +2 may not be stable at all, since the state at a charge of +4 may lie lower. (+2/+1) isn't settled, and came out 1.26 eV above the valence-band top and 7.97 eV below the conduction-band bottom. (+1/0) isn't settled, and came out 2.77 eV above the valence-band top and 6.46 eV below the conduction-band bottom. No negative state was found to be stable in the gap (though the crossing (0/−1) lies only 0.38 eV inside the conduction band).", "Counting from the valence-band top, the study from r²SCAN's energies, in HSE06's gap of 7.2 eV, has (+3/+2) at 0.90 eV; (+2/+1) at 1.41 eV; (+1/0) at 2.42 eV.", "At a charge of +2, with three unpaired electrons and 89% of the atoms' spin on one Mn, it has 4 O at 1.76 to 1.88 Å, where Mg had 4 O at 1.95 Å. At a charge of +5, with four unpaired electrons and 49% of the atoms' spin on one Mn, it has 4 O at 1.69 Å, where Mg had 4 O at 1.95 Å. At a charge of 0, with five unpaired electrons and 92% of the atoms' spin on one Mn, it has 4 O at 2.00 Å, where Mg had 4 O at 1.95 Å.", "The defect's own relaxation in DD-RSH-CAM gained 1.56 eV at +5, 0.06 eV at +3, 0.13 eV at +2, 0.01 eV at +1, 0.01 eV at 0 and 0.04 eV at −1.", "The following capture's numbers are only for information, and aren't settled, since its level isn't. At a charge of +1 the defect can capture an electron from the conduction-band bottom, which frees 6.46 eV. Of that relaxation, 0.47 eV is the correction for the cell's size, mostly for the ions' polarisation beyond it. The motion and its forces are only those within the cell. By the forces that set off that motion, the phonons' mean energy is 88 meV, and so the Huang–Rhys factor is 19. That makes the band 0.91 eV wide at half its height in the cold, and 0.94 eV at 300 K. The two states' parabolas cross 3.3 eV up, which is the classical barrier to capture without light. Any error in DD-RSH-CAM's gap passes into these energies.", "Where Mn has a partly filled d or f shell, its levels are less sure, since its starting structures and spins come from semilocal functionals, and a hybrid too can misplace such a shell. At a charge of +5 the correction for the cell's size is 4.2 eV. It takes the charge as a point, and hasn't been tested here at so high a charge, so what rests on that state is less sure than usual.", "These further numbers aren't settled. By DD-RSH-CAM's own states, at +5, +3, +2, +1, 0 and −1, (+5/+2) lies 0.72 eV above the valence-band top.", "In our tests on oxides of Zn, Cd or main-group metals, DD-RSH-CAM's gap was usually wider than the measured one, in nine of them by 0.7 eV on average. So this gap may be too wide, and levels may lie nearer one edge or both than is given.", "The search can miss holes that are trapped on separate anions, and the hybrid was given a further start for them only where its notes say so, on one choice of atoms. So a state with several holes may lie lower than any here, by some tenths of an eV or more, which would move or add levels on the valence band's side."]}, "run_times": ["HSE06 single point, with a search for lower states, in our DFT code, 2 runs (84 atoms): 163 to 355 s each on 8 vCPUs (AMD EPYC, Intel Xeon).", "HSE06 relaxation, with a search for lower states, in our DFT code, 10 runs (84 atoms): 75 to 1,915 s each on 8 vCPUs (AMD EPYC, Intel Xeon).", "HSE06 band edges of the host in our DFT code (14 atoms): 12 s on 16 vCPUs (AMD EPYC).", "HSE06 relaxation of the host's own cell in our DFT code (14 atoms): 20 s on 8 vCPUs (AMD EPYC).", "HSE06 band edges of the host in our DFT code (14 atoms): 80 s on 8 vCPUs (Intel Xeon).", "DD-RSH-CAM single point, with a search for lower states, in our DFT code, 2 runs (84 atoms): 335 to 879 s each on 8 vCPUs (AMD EPYC, Intel Xeon).", "DD-RSH-CAM relaxation, with a search for lower states, in our DFT code, 9 runs (84 atoms): 305 to 7,713 s each on 8 vCPUs (AMD EPYC, Intel Xeon).", "DD-RSH-CAM band edges of the host in our DFT code (14 atoms): 18 s on 16 vCPUs (AMD EPYC).", "DD-RSH-CAM relaxation of the host's own cell in our DFT code (14 atoms): 108 s on 8 vCPUs (Intel Xeon).", "DD-RSH-CAM band edges of the host in our DFT code (14 atoms): 52 s on 8 vCPUs (AMD EPYC).", "HSE06 single point of a reference in our DFT code, 2 runs (2 to 29 atoms): 24 to 1,838 s each on 8 vCPUs (AMD EPYC).", "r²SCAN single point, with a search for lower states, in our DFT code, 5 runs (84 atoms): 34 to 149 s each on 8 vCPUs (AMD EPYC, Intel Xeon).", "r²SCAN single point of a reference in our DFT code, 2 runs (2 to 29 atoms): 4 to 104 s each on 8 vCPUs (AMD EPYC)."]}